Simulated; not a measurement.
{"material": "amorphous AlN", "defect": "F in place of N", "method": "These results are calculated by density functional theory, in the hybrid HSE06 unless a key names another functional. The film is modelled by 6 periodic cells, with no surface, which were chosen from 12 for a low energy and a wide gap. First the learned potential PET-MAD-S 1.6 quenched them from the melt at about 100 K/ps, with springs to keep hot anions from pairing. r²SCAN then aged each by keeping whichever of over 100 local disturbances lowered it, and r²SCAN+rVV10 relaxed it to zero stress. Plain r²SCAN then relaxed its atoms once more. Each site is a random N atom of a cell. The film only relaxes about the defect, and isn't melted or annealed with it, so an impurity that was there during growth may be bonded otherwise. Our plane-wave PAW DFT code relaxed each charge at fixed volume and spin, first in r²SCAN (500 eV) from distorted starts and from the neighbouring charges' structures, and then in HSE06 (450 eV) from the best of those, at the k-point (¼, ¼, ¼), with Γ too for the band edges. Spin–orbit coupling and zero-point motion are left out. Charged cells have Kumagai and Oba's correction, and vertical levels that of Gake et al., both in our own code, with the film's dielectric constants from perturbation theory in r²SCAN, at Γ in one to three of its cells. A carrier that is trapped away from the defect gets a point charge of its own, even in a neutral cell. Where such a neutral has one pair and no spin, the defect's point charge is shifted by the dipole of the ions' moves. With a distant carrier the correction is rough, and can be off by more than the error stated below.", "known_error": "In our tests, mostly on vacancies, H and main-group guests in oxides and nitrides, a site's thermodynamic level in HSE06 moved by 0.05 eV in VASP at the same structures (root mean square), by 0.2 in a cell four times as large, and by 0.2 with 60% more starts, which moved a mean of six sites by 0.1. Most hardly moved, and a few by 1 eV or more. Those starts moved HSE06's vertical levels by 0.4 eV, and formation energies in both HSE06 and r²SCAN by 0.2, apart from two sites in Si₃N₄. Where we compared them, HSE06's gaps of such cells lay from about 1.5 eV under measured ones (SiO₂ and AlN) to about 1 over (Nb₂O₅), so whether a level near an edge is in a real film's gap isn't settled.", "check_against_measurements": "We found no measured level of an identified defect in an amorphous nitride. In HSE06, eleven vertical levels in amorphous oxides were 0.9 eV from measured absorption, photoemission and detrapping energies (root mean square), which misses our bar of 0.6, though an absorption also has the attraction that these leave out. The error in a change was 1.2 eV, against 2.1 for predicting none. HSE06's thermodynamic levels in two silicate glasses failed against redox potentials in melts: under 80% of pairs were in order, and changes were worse than predicting none. A melt compensates each charge and these cells don't, and the errors follow the defect's charge, by about 1 eV for each unit.", "definitions": "A level is the Fermi level at which two relaxed charges are equal in energy, whatever barrier lies between them. A vertical level keeps the atoms of its first charge, and has no attraction between electron and hole. Each method's edges are its own highest filled and lowest empty levels of the same cell with nothing added. They can be tail states, and they and the film's own traps can lie on the miscoordinated atoms that a fast quench leaves. U is the level at which a charge gains an electron less that at which it loses one. It is given only at sites where every carrier is on or beside the defect, so its mean needn't be the difference of the mean levels. A carrier counts as spread if under about half of it lies in a sphere of 15 atoms' volume. So small a cell can't hold a shallow, hydrogen-like state. A state with no unpaired electron is spin-restricted. Each method has its own state of each charge, which is the lowest that it found before any correction, except that one with a spread carrier has to be 0.7 eV lower to count, and one with a carrier trapped elsewhere 0.5 eV. Charges that weren't tried can be lower, as the film itself can trap further carriers. A bond is any contact within 0.45 Å of the covalent radii's sum that no third atom bridges at over 80°. But two cations, or two anions, that have two N or O neighbours in common count as bonded only if they share a filled orbital near the gap. Formation energies have the Fermi level at the method's own valence edge, and exchange atoms with F₂ molecules and N₂ molecules. They leave out what the glass itself gained, where undoing the defect shows a gain. An atom's spin or share is that in its Voronoi cell. Where a state lists contacts between the film's cations, two that have an N or O neighbour in common appear only if they share a filled orbital near the gap. A real bond can be missing from that list.", "charges_tried": ["+2", "+1", "0", "−1"], "site": "6 of 6", "place_angstrom": [1.31, 5.5, 0.75], "bonds_of_the_N_that_was_there_in_r2scan": "Al at 1.86, Al at 1.87, Al at 1.90, Al at 1.97 Å", "the_host_cells_atoms_by_number_of_bonds_in_r2scan": {"Al": {"4": 51, "5": 3}, "N": {"3": 1, "4": 49, "5": 4}}, "structure_before_relaxing_made_from_the_r2scan_host": {"lattice_angstrom": [[10.345, -0.01, -0.03], [-0.01, 10.449, 0.136], [-0.03, 0.136, 10.866]], "positions_angstrom": {"Al1": [2.64, 5.75, 8.43], "Al2": [3.62, 6.28, 2.15], "Al3": [2.04, 7.48, 6.22], "Al4": [5.3, 8.12, 1.53], "Al5": [7.94, 7.96, 10.66], "Al6": [5.84, 3.14, 5.08], "Al7": [6.92, 2.48, 2.46], "Al8": [7.65, 4.36, 9.12], "Al9": [6.53, 1.86, 7.75], "Al10": [9.34, 6.82, 5.36], "Al11": [10.36, 9.59, 3.05], "Al12": [4.44, 0.67, 1.73], "Al13": [5.62, 0.11, 3.79], "Al14": [2.45, 4.37, 10.92], "Al15": [2.85, 9.92, 7.93], "Al16": [1.67, 7.42, 3.79], "Al17": [7.8, 7.5, 7.73], "Al18": [8.33, 1.03, 4.96], "Al19": [0.64, 2.03, 5.98], "Al20": [1.8, 2.66, 8.92], "Al21": [5.23, 5.73, 10.55], "Al22": [6.14, 2.59, 10.86], "Al23": [9.36, 6.73, 2.47], "Al24": [0.4, 8.05, 8.86], "Al25": [0.54, 1.56, 3.34], "Al26": [3.15, 2.39, 3.88], "Al27": [5.68, 9.65, 6.61], "Al28": [4.69, 4.04, 8.49], "Al29": [10.06, 10.11, 10.99], "Al30": [8.53, 9.84, 7.49], "Al31": [0.27, 9.4, 5.95], "Al32": [2.78, 9.32, 10.89], "Al33": [9.11, 4.09, 4.35], "Al34": [3.48, 5.15, 5.01], "Al35": [10.17, 5.59, 10.41], "Al36": [7.68, 0.61, 10.3], "Al37": [5.56, 6.44, 7.21], "Al38": [9.65, 2.34, 0.02], "Al39": [3.6, 1.76, 6.74], "Al40": [4.8, 7.65, 4.52], "Al41": [7.97, 4.5, 6.61], "Al42": [4.19, 0.7, 9.64], "Al43": [6.62, 5.7, 3.8], "Al44": [1.18, 4.6, 2.5], "Al45": [5.08, 8.02, 9.23], "Al46": [2.92, 10.09, 4.82], "Al47": [0.63, 4.9, 7.14], "Al48": [1.4, 7.38, 0.96], "Al49": [4.95, 3.97, 2.18], "Al50": [7.71, 8.61, 4.57], "Al51": [1.81, 1.55, 1.06], "Al52": [8.36, 4.76, 1.29], "Al53": [7.67, 10.29, 2.05], "Al54": [9.46, 1.95, 8.0], "N55": [5.98, 4.13, 9.87], "N56": [0.46, 7.91, 2.46], "N57": [3.27, 7.87, 1.24], "N58": [9.7, 2.33, 4.52], "N59": [6.03, 7.5, 10.78], "N60": [3.22, 0.49, 0.4], "N61": [3.07, 8.22, 4.76], "N62": [5.84, 9.87, 2.08], "N63": [0.7, 6.13, 8.79], "N64": [7.28, 4.28, 4.94], "N65": [0.55, 7.65, 5.19], "N66": [1.05, 10.38, 4.45], "N67": [7.84, 1.72, 0.98], "N68": [8.13, 6.94, 3.87], "N69": [2.37, 2.3, 5.52], "N70": [3.87, 0.68, 3.49], "N71": [0.99, 8.83, 10.5], "N72": [4.44, 6.21, 8.76], "N73": [2.98, 4.07, 9.14], "N74": [9.6, 5.1, 5.93], "N75": [8.6, 8.37, 6.25], "N76": [0.31, 0.53, 1.61], "N77": [4.03, 4.94, 0.94], "N78": [1.45, 8.81, 7.45], "N79": [6.04, 1.22, 9.56], "N80": [8.82, 8.44, 8.93], "N81": [5.07, 6.1, 5.5], "N82": [7.96, 3.04, 7.82], "N83": [8.89, 6.48, 0.65], "N84": [5.23, 2.29, 1.53], "N85": [1.81, 2.74, 2.59], "N86": [3.94, 10.38, 6.47], "N87": [1.17, 2.86, 10.68], "N88": [6.04, 8.19, 7.69], "N89": [8.58, 10.01, 3.69], "N90": [6.69, 1.64, 4.13], "N91": [2.9, 1.29, 8.42], "N92": [3.86, 9.33, 9.39], "N93": [2.34, 5.64, 6.58], "N94": [5.27, 6.83, 2.89], "N95": [7.3, 5.74, 7.82], "N96": [5.13, 2.9, 6.97], "N97": [8.31, 9.46, 0.56], "N98": [9.69, 4.82, 2.73], "N99": [4.41, 3.75, 4.01], "N100": [9.81, 0.56, 6.61], "N101": [7.1, 0.41, 6.77], "N102": [9.38, 1.06, 9.64], "N103": [6.82, 4.38, 2.23], "N104": [5.96, 9.05, 4.88], "N105": [8.92, 4.17, 10.49], "N106": [0.53, 3.06, 7.61], "N107": [2.39, 5.72, 3.46], "F108": [1.31, 5.5, 0.75]}}, "gap_in_hse06_ev": 3.47, "gap_in_r2scan_ev": 2.75, "levels": [{"charges": "+2/+1", "above_valence_edge_in_hse06_ev": 2.14, "below_conduction_edge_in_hse06_ev": 1.33, "above_valence_edge_in_r2scan_ev": 1.53, "notes_on_hse06": ["Here a carrier lies mainly on the film's atoms beyond the defect's first neighbours at charge +1, in a trap that the film has anyway or that the defect made."]}, {"charges": "+1/0", "above_valence_edge_in_hse06_ev": 1.85, "below_conduction_edge_in_hse06_ev": 1.62, "above_valence_edge_in_r2scan_ev": 1.39, "notes_on_hse06": ["Here a carrier lies mainly on the film's atoms beyond the defect's first neighbours at charge +1 and 0, in a trap that the film has anyway or that the defect made."]}, {"charges": "0/−1", "above_valence_edge_in_hse06_ev": null, "below_conduction_edge_in_hse06_ev": null, "notes_on_hse06": ["Here there is no value, as our model of point charges can't reliably place the carriers of charge −1."]}, {"charges": "+2/0", "above_valence_edge_in_hse06_ev": 1.99, "below_conduction_edge_in_hse06_ev": 1.47, "above_valence_edge_in_r2scan_ev": 1.46, "notes_on_hse06": ["Here a carrier lies mainly on the film's atoms beyond the defect's first neighbours at charge 0, in a trap that the film has anyway or that the defect made."]}], "gained_by_the_glass_itself_in_hse06_ev": 0.27, "gained_by_the_glass_itself_in_r2scan_ev": 0.27, "states_in_hse06": [{"charge": "+2", "unpaired_electrons": 0, "lowest_of_the_charges_tried_at_fermi_levels": "unknown, as one charge has no reliable energy", "formation_energy_in_hse06_ev": -5.85, "formation_energy_in_r2scan_ev": -4.74, "correction_included_in_hse06_ev": 0.54, "bonds_of_the_added_F": "Al at 1.88, Al at 2.02, Al at 2.11 Å", "unpaired_electrons_tried_in_either_method": [0], "starts": {"HSE06": 1, "r²SCAN": 12}, "largest_force_ev_per_angstrom": 0.017, "relaxed_positions_of_atoms_that_moved_over_0.15_angstrom": {"Al3": [2.1, 7.28, 6.24], "Al7": [6.61, 2.69, 2.39], "Al8": [7.63, 4.42, 8.97], "Al10": [9.42, 6.5, 5.35], "Al11": [10.44, 9.89, 3.18], "Al13": [5.47, 0.05, 3.78], "Al14": [2.39, 4.75, 10.65], "Al17": [7.96, 7.4, 7.79], "Al18": [7.97, 0.97, 4.7], "Al19": [0.48, 1.3, 5.37], "Al20": [2.04, 2.67, 9.02], "Al21": [5.69, 5.55, 11.37], "Al22": [5.72, 2.79, 10.69], "Al23": [9.2, 7.31, 2.52], "Al24": [0.69, 8.04, 9.06], "Al25": [-0.83, 2.05, 2.32], "Al26": [2.94, 2.27, 4.06], "Al28": [4.8, 4.36, 8.42], "Al29": [10.04, 10.39, 11.01], "Al30": [8.35, 9.92, 7.14], "Al31": [0.26, 9.09, 6.14], "Al33": [9.05, 3.79, 4.22], "Al35": [9.82, 6.11, 10.1], "Al36": [7.74, 0.98, 10.47], "Al37": [5.7, 6.51, 6.99], "Al38": [10.12, 3.0, -0.99], "Al41": [8.03, 4.33, 6.44], "Al43": [6.55, 5.63, 3.68], "Al44": [1.22, 4.42, 2.63], "Al45": [5.12, 7.83, 9.22], "Al46": [2.9, 9.91, 4.89], "Al47": [1.03, 4.03, 6.51], "Al48": [1.3, 7.63, 1.01], "Al49": [3.96, 3.63, 2.19], "Al51": [1.8, 1.7, 1.1], "Al52": [8.54, 4.78, 1.24], "Al54": [9.52, 1.85, 7.88], "N55": [6.03, 4.35, 9.87], "N56": [0.48, 8.13, 2.57], "N58": [9.45, 1.98, 4.25], "N63": [1.32, 6.27, 9.61], "N64": [7.27, 4.13, 4.75], "N65": [0.56, 7.42, 5.29], "N66": [1.06, 10.17, 4.77], "N67": [7.85, 1.68, 1.39], "N68": [8.16, 6.81, 3.94], "N69": [1.99, 2.43, 5.68], "N70": [3.7, 0.6, 3.53], "N71": [0.96, 9.09, 10.57], "N72": [4.44, 6.3, 8.31], "N73": [3.15, 4.09, 9.07], "N74": [9.75, 4.69, 5.7], "N76": [0.3, 0.69, 1.65], "N77": [3.88, 5.0, 0.94], "N78": [1.56, 8.6, 7.52], "N80": [9.12, 7.62, 9.18], "N81": [5.21, 6.05, 5.3], "N83": [9.01, 6.6, 0.89], "N84": [5.05, 2.36, 1.44], "N85": [2.23, 2.89, 2.47], "N87": [1.35, 3.14, 10.74], "N88": [6.26, 8.26, 7.75], "N89": [8.5, 9.86, 3.63], "N90": [6.42, 1.64, 3.99], "N93": [2.34, 5.43, 6.5], "N95": [7.37, 5.68, 7.53], "N97": [8.28, 9.58, 0.45], "N98": [9.74, 3.99, 2.47], "N99": [4.26, 3.63, 4.09], "N100": [9.87, 0.42, 6.74], "N101": [7.0, 0.52, 6.56], "N102": [9.39, 1.34, 9.7], "N103": [6.81, 4.59, 1.93], "N105": [8.94, 4.5, 10.27], "N106": [0.49, 3.15, 8.09], "F108": [1.21, 5.62, 1.19]}}, {"charge": "+1", "unpaired_electrons": 1, "carriers": "some trapped elsewhere in the film", "lowest_of_the_charges_tried_at_fermi_levels": "unknown, as one charge has no reliable energy", "formation_energy_in_hse06_ev": -3.71, "formation_energy_in_r2scan_ev": -3.21, "correction_included_in_hse06_ev": 0.34, "bonds_of_the_added_F": "Al at 1.87, Al at 2.03, Al at 2.10 Å", "shortest_new_or_shortened_unbridged_contacts_between_the_films_cations": ["Al30–Al36 at 2.85 Å"], "atoms_with_most_spin": [{"atom": "Al30", "spin": 0.32, "from_the_added_atom_angstrom": 7.1, "bonds": "N at 1.81, N at 1.84, N at 1.90, Al at 2.85 Å"}, {"atom": "Al36", "spin": 0.27, "from_the_added_atom_angstrom": 6.7, "bonds": "N at 1.87, N at 1.88, N at 1.89, Al at 2.85 Å"}], "other_minima": [{"uncorrected_energy_over_this_in_hse06_ev": 1.08, "unpaired_electrons": 1}], "unpaired_electrons_tried_in_either_method": [1], "starts": {"HSE06": 3, "r²SCAN": 32}, "largest_force_ev_per_angstrom": 0.018, "relaxed_positions_of_atoms_that_moved_over_0.15_angstrom": {"Al1": [2.7, 5.68, 8.31], "Al3": [2.07, 7.3, 6.25], "Al7": [6.59, 2.76, 2.52], "Al8": [7.65, 4.41, 8.97], "Al10": [9.4, 6.54, 5.37], "Al11": [10.42, 9.91, 3.16], "Al14": [2.39, 4.74, 10.64], "Al17": [7.94, 7.43, 7.79], "Al18": [7.97, 0.97, 4.73], "Al19": [0.48, 1.32, 5.33], "Al20": [2.02, 2.66, 9.02], "Al21": [5.7, 5.46, 11.34], "Al23": [9.19, 7.33, 2.52], "Al24": [0.69, 8.03, 9.07], "Al25": [-0.87, 2.09, 2.3], "Al26": [2.97, 2.28, 4.04], "Al28": [4.83, 4.27, 8.56], "Al29": [10.05, 10.42, 11.02], "Al30": [8.34, 9.97, 7.28], "Al31": [0.22, 9.14, 6.14], "Al33": [9.06, 3.81, 4.22], "Al35": [9.86, 6.07, 10.1], "Al36": [7.77, 0.42, 9.79], "Al37": [5.69, 6.47, 7.01], "Al38": [10.09, 2.96, -0.98], "Al41": [8.03, 4.33, 6.44], "Al44": [1.24, 4.43, 2.63], "Al45": [5.12, 7.81, 9.23], "Al46": [2.91, 9.92, 4.88], "Al47": [1.03, 4.05, 6.51], "Al48": [1.3, 7.64, 1.01], "Al49": [3.98, 3.6, 2.14], "Al51": [1.8, 1.7, 1.1], "Al52": [8.55, 4.78, 1.25], "Al53": [7.53, 10.38, 1.9], "Al54": [9.55, 1.85, 7.84], "N56": [0.48, 8.15, 2.57], "N58": [9.44, 2.0, 4.23], "N63": [1.35, 6.27, 9.6], "N64": [7.26, 4.15, 4.74], "N65": [0.54, 7.45, 5.28], "N66": [1.06, 10.19, 4.74], "N67": [7.8, 1.83, 1.39], "N69": [2.0, 2.45, 5.67], "N70": [3.72, 0.61, 3.52], "N71": [0.96, 9.1, 10.58], "N72": [4.49, 6.22, 8.39], "N73": [3.13, 4.07, 9.07], "N74": [9.75, 4.72, 5.7], "N76": [0.27, 0.73, 1.64], "N77": [3.88, 5.0, 0.93], "N78": [1.54, 8.62, 7.52], "N80": [9.13, 7.54, 9.18], "N81": [5.19, 6.05, 5.31], "N83": [9.04, 6.58, 0.9], "N84": [5.11, 2.36, 1.43], "N85": [2.24, 2.9, 2.46], "N87": [1.33, 3.13, 10.74], "N88": [6.21, 8.23, 7.72], "N89": [8.48, 9.89, 3.56], "N90": [6.41, 1.65, 4.04], "N93": [2.34, 5.45, 6.5], "N95": [7.38, 5.67, 7.54], "N97": [8.3, 9.53, 0.4], "N98": [9.76, 4.02, 2.48], "N99": [4.28, 3.65, 4.07], "N101": [6.99, 0.52, 6.48], "N102": [9.42, 1.3, 9.66], "N103": [6.82, 4.64, 1.95], "N105": [8.96, 4.49, 10.28], "N106": [0.49, 3.16, 8.09], "F108": [1.23, 5.62, 1.19]}}, {"charge": "0", "unpaired_electrons": 0, "carriers": "some trapped elsewhere in the film", "lowest_of_the_charges_tried_at_fermi_levels": "unknown, as one charge has no reliable energy", "formation_energy_in_hse06_ev": -1.86, "formation_energy_in_r2scan_ev": -1.83, "correction_included_in_hse06_ev": 0.2, "bonds_of_the_added_F": "Al at 1.87, Al at 2.02, Al at 2.13 Å", "shortest_new_or_shortened_unbridged_contacts_between_the_films_cations": ["Al30–Al36 at 2.55 Å"], "trapped_pairs": [{"what": "a pair of electrons", "mainly_on": [{"atom": "Al30", "share": 0.24, "from_the_added_atom_angstrom": 7.1, "bonds": "N at 1.84, N at 1.88, N at 1.97, Al at 2.55 Å"}, {"atom": "Al36", "share": 0.24, "from_the_added_atom_angstrom": 6.6, "bonds": "N at 1.92, N at 1.94, N at 1.96, Al at 2.55 Å"}]}], "unpaired_electrons_tried_in_either_method": [0, 2], "starts": {"HSE06": 1, "r²SCAN": 53}, "largest_force_ev_per_angstrom": 0.03, "relaxed_positions_of_atoms_that_moved_over_0.15_angstrom": {"Al1": [2.71, 5.68, 8.31], "Al3": [2.05, 7.31, 6.26], "Al7": [6.59, 2.77, 2.51], "Al8": [7.65, 4.4, 8.98], "Al10": [9.37, 6.56, 5.39], "Al11": [10.41, 9.92, 3.18], "Al14": [2.4, 4.75, 10.63], "Al17": [7.92, 7.46, 7.81], "Al18": [7.96, 0.97, 4.75], "Al19": [0.47, 1.33, 5.34], "Al20": [2.02, 2.66, 9.03], "Al21": [5.7, 5.46, 11.34], "Al22": [6.31, 2.52, 10.88], "Al23": [9.17, 7.37, 2.53], "Al24": [0.67, 8.03, 9.08], "Al25": [-0.88, 2.09, 2.32], "Al26": [2.96, 2.28, 4.05], "Al28": [4.84, 4.26, 8.56], "Al29": [10.04, 10.44, 11.04], "Al30": [8.29, 10.01, 7.37], "Al31": [0.19, 9.16, 6.16], "Al33": [9.05, 3.82, 4.23], "Al35": [9.87, 6.05, 10.12], "Al36": [7.81, 0.28, 9.63], "Al37": [5.68, 6.46, 7.01], "Al38": [10.1, 2.95, -0.95], "Al41": [8.03, 4.34, 6.45], "Al44": [1.24, 4.43, 2.63], "Al45": [5.12, 7.81, 9.22], "Al46": [2.9, 9.93, 4.88], "Al47": [1.02, 4.06, 6.53], "Al48": [1.29, 7.65, 1.03], "Al49": [3.99, 3.6, 2.14], "Al51": [1.8, 1.71, 1.11], "Al52": [8.54, 4.79, 1.27], "Al53": [7.54, 10.4, 1.88], "Al54": [9.55, 1.83, 7.88], "N55": [6.12, 4.16, 9.95], "N56": [0.47, 8.16, 2.58], "N58": [9.43, 2.01, 4.23], "N63": [1.36, 6.26, 9.61], "N64": [7.26, 4.16, 4.75], "N65": [0.53, 7.46, 5.3], "N66": [1.05, 10.2, 4.75], "N67": [7.8, 1.85, 1.4], "N69": [1.99, 2.46, 5.67], "N70": [3.72, 0.61, 3.51], "N71": [0.95, 9.1, 10.59], "N72": [4.49, 6.2, 8.4], "N73": [3.14, 4.06, 9.06], "N74": [9.74, 4.73, 5.71], "N76": [0.28, 0.74, 1.67], "N77": [3.88, 5.01, 0.93], "N78": [1.53, 8.63, 7.54], "N80": [9.14, 7.49, 9.19], "N81": [5.18, 6.05, 5.31], "N83": [9.05, 6.58, 0.92], "N84": [5.12, 2.37, 1.42], "N85": [2.25, 2.9, 2.47], "N87": [1.35, 3.15, 10.76], "N89": [8.47, 9.9, 3.56], "N90": [6.4, 1.67, 4.02], "N93": [2.33, 5.46, 6.5], "N95": [7.38, 5.68, 7.55], "N97": [8.31, 9.52, 0.42], "N98": [9.76, 4.02, 2.49], "N99": [4.28, 3.65, 4.08], "N101": [6.97, 0.53, 6.41], "N102": [9.45, 1.33, 9.71], "N103": [6.81, 4.65, 1.97], "N105": [8.96, 4.48, 10.3], "N106": [0.49, 3.17, 8.1], "F108": [1.23, 5.64, 1.2]}}, {"charge": "−1", "unpaired_electrons": 1, "carriers": "some trapped elsewhere in the film", "lowest_of_the_charges_tried_at_fermi_levels": "unknown, as one charge has no reliable energy", "bonds_of_the_added_F": "Al at 1.78, Al at 1.87 Å", "shortest_new_or_shortened_unbridged_contacts_between_the_films_cations": ["Al30–Al36 at 2.54 Å"], "atoms_with_most_spin": [{"atom": "Al23", "spin": 0.29, "from_the_added_atom_angstrom": 3.8, "bonds": "N at 1.82, N at 1.85, N at 1.89 Å"}, {"atom": "Al4", "spin": 0.26, "from_the_added_atom_angstrom": 5.6, "bonds": "N at 1.82, N at 1.88, N at 1.94 Å"}], "trapped_pairs": [{"what": "a pair of electrons", "mainly_on": [{"atom": "Al30", "share": 0.24, "from_the_added_atom_angstrom": 7.3, "bonds": "N at 1.85, N at 1.88, N at 1.96, Al at 2.54 Å"}, {"atom": "Al36", "share": 0.24, "from_the_added_atom_angstrom": 6.7, "bonds": "N at 1.90, N at 1.94, N at 1.95, Al at 2.54 Å"}]}], "unpaired_electrons_tried_in_either_method": [1], "starts": {"HSE06": 1, "r²SCAN": 43}, "largest_force_ev_per_angstrom": 0.02, "relaxed_positions_of_atoms_that_moved_over_0.15_angstrom": {"Al1": [2.73, 5.7, 8.28], "Al2": [3.54, 6.44, 2.07], "Al3": [2.04, 7.33, 6.16], "Al4": [6.0, 8.13, 1.62], "Al5": [8.12, 7.93, 10.68], "Al7": [6.61, 2.82, 2.52], "Al8": [7.66, 4.41, 8.98], "Al10": [9.42, 6.59, 5.33], "Al11": [10.35, 10.0, 3.23], "Al14": [2.4, 4.74, 10.64], "Al16": [1.61, 7.53, 3.65], "Al18": [7.98, 1.03, 4.78], "Al19": [0.5, 1.37, 5.36], "Al20": [2.03, 2.65, 9.02], "Al21": [5.74, 5.46, 11.34], "Al22": [6.31, 2.51, 10.89], "Al23": [8.87, 7.55, 2.47], "Al24": [0.69, 8.05, 9.04], "Al25": [-0.86, 2.15, 2.33], "Al26": [3.0, 2.31, 4.06], "Al28": [4.84, 4.26, 8.58], "Al29": [10.02, 10.52, 11.02], "Al30": [8.31, 10.03, 7.37], "Al31": [0.21, 9.18, 6.13], "Al32": [2.71, 9.28, 11.05], "Al33": [9.06, 3.87, 4.24], "Al35": [9.94, 6.03, 10.01], "Al36": [7.8, 0.3, 9.62], "Al37": [5.67, 6.47, 7.01], "Al38": [10.12, 2.96, -0.95], "Al41": [8.04, 4.38, 6.46], "Al44": [1.26, 4.43, 2.64], "Al45": [5.14, 7.8, 9.26], "Al46": [2.92, 9.95, 4.89], "Al47": [1.04, 4.09, 6.53], "Al48": [0.8, 7.75, 1.04], "Al49": [3.99, 3.65, 2.13], "Al51": [1.82, 1.69, 1.13], "Al52": [8.64, 4.86, 1.26], "Al53": [7.6, 10.46, 1.91], "Al54": [9.54, 1.87, 7.87], "N55": [6.13, 4.15, 9.95], "N56": [0.18, 8.29, 2.65], "N57": [2.6, 7.84, 1.47], "N58": [9.46, 2.06, 4.26], "N59": [6.24, 7.35, 10.81], "N63": [1.38, 6.27, 9.52], "N64": [7.27, 4.2, 4.77], "N66": [1.08, 10.26, 4.76], "N67": [7.82, 1.89, 1.41], "N68": [8.09, 6.88, 4.02], "N69": [2.03, 2.48, 5.69], "N71": [0.86, 9.17, 10.53], "N72": [4.52, 6.19, 8.42], "N73": [3.13, 4.06, 9.04], "N74": [9.76, 4.77, 5.72], "N76": [0.25, 0.78, 1.68], "N78": [1.54, 8.63, 7.49], "N80": [9.17, 7.48, 9.13], "N81": [5.17, 6.09, 5.3], "N83": [9.32, 6.65, 0.87], "N84": [5.13, 2.39, 1.43], "N85": [2.27, 2.9, 2.47], "N87": [1.38, 3.07, 10.72], "N89": [8.44, 10.01, 3.65], "N90": [6.43, 1.73, 4.04], "N92": [3.89, 9.18, 9.54], "N93": [2.35, 5.49, 6.47], "N94": [5.22, 6.93, 2.76], "N95": [7.37, 5.7, 7.56], "N97": [8.32, 9.58, 0.39], "N98": [9.77, 4.05, 2.51], "N101": [6.97, 0.54, 6.43], "N102": [9.4, 1.39, 9.7], "N103": [6.89, 4.72, 1.95], "N105": [8.98, 4.51, 10.29], "N106": [0.5, 3.18, 8.09], "F108": [1.26, 5.28, 1.07]}}]}